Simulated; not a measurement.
{"material": "amorphous Sn₅₉Mg₂₁Si₂₀ oxide", "nominal_atomic_percent": {"Mg": 7.53, "O": 64.16, "Si": 7.17, "Sn": 21.15}, "how_its_cells_were_made": "The learned potential PET-MAD-S 1.6 cooled 6 melts of about 99 atoms (starting temperature 3200 to 3700 K) at 70 to 81 K/ps, with its pressure corrected to DFT's, to 45% of their starting temperature, and then to 300 K in a few ps. VASP, in r²SCAN+rVV10 without spin, then relaxed each glass's atoms and volume at 0 K. Springs kept the hot anions from pairing. So fast a quench leaves more disorder than a real glass has, and the composition may really crystallise or unmix.", "cell": "Number 1 of 6. One cell's values scatter about the glass's.", "atoms_in_the_cell": {"Mg": 8, "O": 64, "Si": 7, "Sn": 21}, "structure": {"method": "A learned potential's quench, last relaxed in r²SCAN+rVV10 by our DFT code.", "cubic_cell_side_angstrom": 10.742, "positions_angstrom": {"Mg": [[2.44, 9.15, 10.23], [8.06, 9.5, 0.94], [7.81, 2.43, 5.62], [10.62, 3.95, 6.95], [10.39, 9.15, 7.98], [2.65, 0.75, 4.52], [2.84, 3.89, 8.94], [6.84, 4.53, 3.36]], "O": [[2.77, 9.36, 4.73], [10.08, 2.46, 3.53], [4.07, 7.57, 6.48], [3.66, 5.78, 8.6], [8.21, 4.36, 4.9], [8.78, 4.65, 7.65], [6.18, 9.24, 5.24], [7.37, 4.45, 10.51], [9.73, 5.21, 10.55], [4.28, 0.65, 6.19], [4.56, 6.05, 0.37], [3.44, 2.9, 7.31], [0.89, 10.39, 10.61], [4.83, 3.94, 9.72], [2.33, 1.92, 9.41], [1.84, 0.15, 2.73], [3.71, 5.47, 2.98], [9.9, 10.21, 6.13], [1.11, 8.21, 6.56], [7.2, 6.49, 2.48], [3.12, 9.7, 8.06], [0.09, 0.4, 8.23], [9.28, 1.93, 10.54], [1.6, 4.87, 10.46], [10.69, 3.2, 8.8], [7.24, 0.76, 6.76], [0.71, 2.58, 0.94], [6.64, 10.46, 10.59], [6.26, 3.77, 6.65], [7.85, 0.85, 4.22], [8.48, 8.54, 4.24], [1.03, 4.64, 2.5], [4.97, 1.44, 0.93], [7.14, 2.25, 9.21], [9.93, 6.39, 3.87], [8.54, 9.69, 8.73], [4.42, 0.25, 3.43], [9.49, 0.05, 1.73], [5.98, 2.69, 4.24], [4.87, 0.71, 9.12], [3.1, 2.67, 4.36], [9.74, 7.42, 8.74], [3.66, 4.94, 5.56], [9.75, 2.16, 6.38], [2.12, 6.83, 4.59], [2.0, 8.49, 1.5], [1.64, 7.66, 9.28], [0.33, 8.76, 4.0], [4.6, 8.0, 3.19], [1.17, 5.42, 7.74], [7.73, 7.69, 10.73], [6.08, 9.2, 8.11], [7.31, 2.01, 1.71], [7.79, 7.3, 6.78], [1.49, 0.96, 6.21], [5.65, 4.15, 1.8], [6.13, 6.25, 4.75], [6.24, 6.24, 8.82], [6.73, 9.73, 2.39], [4.05, 9.78, 0.48], [0.58, 4.36, 5.19], [8.68, 4.33, 2.14], [3.15, 3.75, 1.25], [9.74, 8.23, 1.88]], "Si": [[1.56, 8.32, 4.99], [5.06, 0.16, 10.66], [4.96, 5.58, 9.55], [10.65, 0.87, 6.66], [4.25, 4.92, 1.54], [9.79, 7.89, 3.47], [1.54, 3.96, 1.07]], "Sn": [[4.71, 9.48, 6.69], [4.61, 3.05, 5.72], [3.03, 0.99, 7.79], [4.16, 6.65, 4.64], [7.65, 7.81, 8.71], [8.77, 3.56, 9.33], [0.32, 6.12, 9.44], [0.48, 9.82, 1.76], [6.12, 2.91, 0.19], [0.45, 1.51, 9.89], [8.19, 5.94, 0.87], [8.01, 10.12, 5.51], [7.31, 5.44, 6.45], [6.21, 0.95, 3.04], [9.33, 2.06, 1.8], [2.24, 4.44, 4.16], [9.91, 4.43, 3.76], [7.01, 0.28, 8.66], [6.59, 8.08, 3.52], [2.45, 7.0, 7.56], [3.41, 9.55, 2.51]]}}, "density": {"method": "The volume that VASP's r²SCAN+rVV10 gave after the learned potential's quench.", "known_error": "It was 4% from the measured density (root mean square) in 45 oxide glasses and dense films.", "g_per_cm3": 5.24}, "thermal_conductivity": {"method": "Calculated by the harmonic theory of Allen and Feldman, in r²SCAN+rVV10 without spin, by our plane-wave PAW DFT code. That relaxed the cell's atoms again at its volume, to 0.003 eV/Å, and found its force constants by perturbation theory, at 500 eV and Γ. They were interpolated to 4×4×4 wavevectors, with the long-ranged forces of the Born charges. A mode's diffusivity sums its couplings to the others by the heat flux, and we gave that sum's delta function a Gaussian's standard deviation of 1.2 meV, which is four spacings of the lower half of the modes. The modes have Bose–Einstein statistics, and the structure is frozen at every temperature. Anharmonicity, the long free paths of sound waves, any electrons' heat and a film's interfaces are left out.", "known_error": "It usually reads low, and it failed its check on films. For about 55 bulk oxide glasses at room temperature, it gave a median 0.8 of the measured value, and 0.65 to 1.1 for eight in ten. About a quarter of those were measured as diffusivities, which we multiplied by our own heat capacities. For 19 oxide and nitride films the median was 0.8 too, but that range was 0.5 to 1.6, and it predicted the changes between one laboratory's films no better than assuming none. In–Zn and In–Ga–Zn oxides read 0.45 to 0.75, and no oxide of Hf or Zr could be checked. Other temperatures are nearly unchecked, and the cold values can be much lower still, as Si₃N₄'s was at 100 K.", "at_300_k_w_per_m_k": 0.776, "along_x_y_and_z_at_300_k_w_per_m_k": [0.827, 0.741, 0.761], "by_temperature_w_per_m_k": {"100 K": 0.41, "150 K": 0.558, "200 K": 0.659, "250 K": 0.728, "300 K": 0.776, "400 K": 0.836, "500 K": 0.87, "600 K": 0.89}}, "dielectric_response": {"method": "Perturbation theory in r²SCAN+rVV10 by our DFT code, on a shifted 2×2×2 mesh, with the ions' part from the harmonic modes at Γ. One soft mode can dominate that part in a cell.", "known_error": "These weren't themselves checked against measurements. In 356 oxide cells both constants were a median 2% above those of a method in VASP, whose static constant erred by about 25% against measured oxides. That one was 1.6 to 1.8 times too high for five of nine films with much La or Zr, and only 0.4 to 0.6 of the four highest measured constants, those of Nb₂O₅, SrTa₂O₆, LaLuO₃ and a bismuth borate.", "electronic_dielectric_constant": 3.55, "static_dielectric_constant": 11.7, "mean_born_charges_e": {"Mg": 2.19, "O": -1.93, "Si": 3.28, "Sn": 3.95}}, "run_times": ["r²SCAN+rVV10 relaxation, perturbation theory with a field and Allen–Feldman sums in our DFT code (100 atoms): 578 s on 16 vCPUs (AMD EPYC)."]}